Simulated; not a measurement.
{"formula": "FeSb2S4", "space_group": "Pnma", "property": "relaxed structure and ground state", "method": {"name": "optB88-vdW", "program": "VASP 6.6.1", "in_general": "The crystal is relaxed with density functional theory in VASP, a plane-wave PAW code, using optB88-vdW, a nonlocal van der Waals functional, with spin. DFT starts from a learned potential's guess (PET-MAD or PET-OMat) where that lies near the starting structure, and from the starting structure too where the guess goes far. A few collinear magnetic orders are tried wherever a moment survives, and the relaxation keeps the starting symmetry unless such an order lowers it. All this is at 0 K, for perfectly ordered crystals, without zero-point energy, spin–orbit coupling or a Hubbard U. VASP gives the energies, forces and stresses, and our own optimiser moves the atoms and the cell, with the stress corrected for the finite cutoff."}, "caution": "Some of these results are doubtful; see the notes after them.", "values": {"volume_Å3_per_atom": 20.35, "density_g_per_cm3": 4.98, "formation_energy_eV_per_atom": -0.31, "band_gap_eV": 0.23, "least_direct_gap_eV": 0.59, "magnetic_order": "none"}, "structure": {"cell": {"a": 11.316, "b": 3.655, "c": 13.774}, "sites": [["Fe", "4c", 0.1703, 0.25, 0.1584], ["Sb", "4c", 0.0307, 0.25, 0.6135], ["Sb", "4c", 0.3508, 0.25, 0.4216], ["S", "4c", 0.0969, 0.25, 0.3079], ["S", "4c", 0.2137, 0.25, 0.7169], ["S", "4c", 0.2685, 0.25, 0.0131], ["S", "4c", 0.4384, 0.25, 0.5978]], "relaxed_in": "optB88-vdW", "starting_structure": "a measured one from the Crystallography Open Database", "before_relaxation": {"space_group": "Pnma", "cell": {"a": 11.401, "b": 3.758, "c": 14.148}, "sites": [["Fe", "4c", 0.1834, 0.25, 0.1652], ["Sb", "4c", 0.0388, 0.25, 0.6145], ["Sb", "4c", 0.3554, 0.25, 0.4371], ["S", "4c", 0.078, 0.25, 0.3158], ["S", "4c", 0.1955, 0.25, 0.7298], ["S", "4c", 0.2764, 0.25, 0.0055], ["S", "4c", 0.4506, 0.25, 0.5954]]}}, "measured": ["Measured at an unlisted temperature: a = 11.401 Å, b = 3.758 Å and c = 14.148 Å (Lemoine et al., Acta Crystallographica C, 1991; COD 9011372). The relaxed volume is 6.0% smaller. In the measured cell, the relaxed fractional coordinates put every atom within 0.28 Å of its measured place. One Fe atom's 6 nearest S in the measured crystal lie at a mean of 2.53 Å, and in the relaxed one the same atoms lie at a mean of 2.33 Å. One Sb atom's 3 nearest S in the measured crystal lie at a mean of 2.48 Å, and in the relaxed one the same atoms lie at a mean of 2.55 Å. Either the calculation or the measurement may be at fault, since published coordinates are often much less sure than the cell."], "notes_on_the_results": {"notes": ["Relaxed FeSb₂S₄: space group Pnma, 28 atoms in the primitive cell, 20.35 Å³ per atom, 4.98 g/cm³", "Neighbours: Fe has 6 S at 2.22 to 2.39 Å [FeS₆ octahedron, angles 79 to 102°]. Sb1 has 5 S (1 at 2.51, 2 at 2.57 and 2 at 3.23 Å) [SbS₃ trigonal pyramid; 1 more S at 3.44 Å]. Sb2 has 6 S (3 at 2.60 to 2.62 and 3 at 3.02 to 3.27 Å) [2 more S at 3.44 Å]. S1 has 1 Fe at 2.22 Å and 3 Sb (2 at 2.57 and 1 at 3.27 Å). S2 has 2 Fe at 2.39 Å and 1 Sb at 2.51 Å. S3 has 1 Fe at 2.29 Å and 4 Sb (2 at 2.60 and 2 at 3.23 Å). S4 has 2 Fe at 2.36 Å (102° apart) and 3 Sb (1 at 2.62 and 2 at 3.02 Å). The shortest Fe–Fe distance is 3.66 Å, Sb–Sb 3.66 Å and Fe–Sb 3.75 Å.", "The strongest bonds, judged by their lengths, form layers, but the longer bonds between those, of which the shortest is Sb–S at 3.02 Å, add up to enough for the network to count as three-dimensional. They wouldn't if all were about 0.1 Å longer, so calling it three-dimensional says little about how firmly the layers hold.", "Formation energy: −0.310 eV per atom, from ferromagnetic bcc Fe (space group Im-3m), rhombohedral Sb (space group R-3m) and orthorhombic S₈ (space group Fddd).", "Magnetism: no moments.", "This is the lowest state found from 11 collinear starts. On the structure to which parallel spins first relaxed, rougher runs with fewer k-points give the states these energies in meV per Fe, by the share of Fe–Fe pairs that are opposed: all at 3.77 Å, all at 6.22 Å and half at 6.57 Å (3.1 μB on Fe), −76; all at 3.77 Å, half at 6.22 Å and half at 6.57 Å (3.1 μB on Fe), −73; all at 3.77 Å, none at 6.22 Å and half at 6.57 Å (3.1 μB on Fe), −71; none at 3.77 Å, half at 6.22 Å and all at 6.57 Å (3.1 μB on Fe), −40; parallel (3.1 μB on Fe), 0. With each relaxed and with the full k-points, the best magnetic state is antiferromagnetic, with moments of up to 3.1 μB, and lies 121 meV per Fe higher. The list leaves out further states, from −39 up.", "With fewer k-points, parallel spins kept moments of up to 3.1 μB, which their final run lost.", "Band gap (optB88-vdW): 0.23 eV, indirect, from Γ to a point near k = (0.39, 0.48, 0.03). The least direct gap is 0.59 eV, at a point near k = (0, 0.24, 0.26). Here k is in the reciprocal axes of the conventional cell."]}, "run_times": {"this_calculation": ["The learned potential PET-OMat, first guess at the structure, which DFT may not use (28 atoms): 8 s on 4 vCPUs (Intel Xeon).", "VASP, optB88-vdW single point, 18 runs: from 2.9 min (28 atoms, 8 k-points, spin-polarised, light settings) to 2.6 h (56 atoms, 24 k-points, spin-polarised) on 32 vCPUs, summing to 13 h.", "The learned potential PET-OMat, finite-difference Hessian to precondition DFT's relaxation, 7 runs: from 10 s to 16 s (both of those: 28 atoms) on 4 vCPUs, summing to 91 s.", "VASP, optB88-vdW relaxation, 8 runs: from 37 min (28 atoms, 40 k-points, 3 steps) to 8.5 h (56 atoms, 12 k-points, spin-polarised, 9 steps) on 32 vCPUs, summing to 24 h.", "VASP, optB88-vdW relaxation, unfinished (56 atoms, 12 k-points, spin-polarised): 10 h on 32 vCPUs (AMD EPYC).", "VASP, optB88-vdW single point with band energies (28 atoms, 60 k-points, bands at 168 k-points): 92 min on 32 vCPUs (AMD EPYC).", "Together these used 1562 vCPU-hours."]}}